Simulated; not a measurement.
{"formula": "Ti3Ru4Ga", "space_group": "R-3m", "property": "Mössbauer parameters", "of": {"nucleus": "99Ru"}, "method": {"name": "r²SCAN", "program": "dft", "known_error": "In our tests its isomer shifts missed 11 measured ones by 0.06 mm/s on average, of a range of 1.9."}, "notes": ["The parameters are for atoms at rest. Velocities are for the γ ray of 89.4 keV. The coupling is eQVzz, for the excited level's tabulated quadrupole moment Q of +231 mb (Stone, IAEA, INDC(NDS)-0833, 2021). A site's number counts its element's sites in the structure's order.", "The isomer shift is against Ru metal, from the density at the nucleus by a straight line that is fitted to the measured shifts of 11 sites. Four of those are complex ions, which we calculated in salts of our own choice. We haven't compared this nucleus's calculated couplings with measured ones."], "caution": "The crystal's structure or ground state is in some doubt; see the notes after the results.", "structure": {"cell": {"a": 4.318, "c": 21.015}, "sites": [["Ti", "3a", 0, 0, 0], ["Ti", "6c", 0, 0, 0.2461], ["Ru", "6c", 0, 0, 0.1225], ["Ru", "6c", 0, 0, 0.3743], ["Ga", "3b", 0, 0, 0.5]], "relaxed_in": "r²SCAN", "starting_structure": "a guess, made by putting other elements into another crystal's structure, and relaxing or resizing it with learned potentials"}, "values": {"sites": {"Ru1": {"isomer_shift_mm_per_s": -0.24, "quadrupole_coupling_mm_per_s": 0.41, "Vzz_1e21_V_per_m2": 5.26, "asymmetry": 0, "Vzz_axis": "along c (towards a neighbouring Ti)"}, "Ru2": {"isomer_shift_mm_per_s": -0.09, "quadrupole_coupling_mm_per_s": -0.03, "Vzz_1e21_V_per_m2": -0.36, "asymmetry": 0, "Vzz_axis": "along c (along its bonds to Ga and Ti)"}}, "mean_isomer_shift_mm_per_s": -0.16}, "ground_state": {"method": "r²SCAN", "program": "dft", "energy_above_hull_meV_per_atom": 0, "magnetic_order": "none"}, "notes_on_the_results": {"notes": ["By Löwdin's projections, Ru1's d orbitals hold 7.49 electrons, and dxy + dx²−y² − (dxz + dyz)/2 − dz² is +0.04, with z along the axis of Vzz; Ru2's d orbitals hold 7.43 electrons, and dxy + dx²−y² − (dxz + dyz)/2 − dz² is 0.00, with z along the axis of Vzz. These counts move charge from anions to cations, so they compare only between sites with like neighbours, and to about 0.03 electron. A positive imbalance makes Vzz more positive, but uneven p orbitals, which aren't counted, often outweigh it.", "The remaining notes are on the crystal's structure and ground state.", "Learned potentials relaxed some other structures of this formula and put them higher, and DFT didn't calculate them, so one may still be lower."]}, "run_times": {"this_property": ["r²SCAN single point with electric field gradients (8 atoms, 4,000 k-points): 19 s on 16 vCPUs (AMD EPYC).", "r²SCAN single point with electric field gradients (8 atoms, 1,728 k-points): 46 s on 4 vCPUs (AMD EPYC).", "r²SCAN single point (8 atoms, 864 k-points): 30 s on 4 vCPUs (AMD EPYC).", "Together these used 10 vCPU-minutes."]}}